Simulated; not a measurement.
{"subject": "Segregation of Si in place of Al to the (101)[010] symmetric tilt boundary of CuAl2 (θ phase)", "series": ["Guests in place of Al at the (101)[010] symmetric tilt boundary of CuAl2 (θ phase), in which the guest changes", "Si in place of Al at the grain boundaries of CuAl2 (θ phase), in which the boundary changes"], "method": "Plane-wave PAW r²SCAN, at a cutoff of 450 eV, with no spin–orbit coupling, zero-point energy or entropy. The periodic cell has 168 sites and one guest for every 0.92 nm² of the boundary, 9.8 Å from its images. Its size is fixed, and its second boundary, whose atoms are held, is 13.3 Å away. The learned potential PET-MAD proposed forms at the boundary from 42 starts. r²SCAN relaxed 5 of those forms, mostly the likeliest to be lowest. The perfect crystal, in a cell of 96 sites, was searched likewise. Throughout, the perfect crystal included, the guest replaces one Al atom. It may prefer another sort of site, which isn't compared here. A guest beside a vacancy wasn't tried, and a large one may lie lower there. Relaxations ran to 0.015 eV/Å, looser than the program's default, on 4 k-points with a Gaussian smearing of 0.25 eV. Each energy is a single point on 23 k-points, at a smearing of 0.15 eV, with a search for lower electronic states, extrapolated to no smearing. In those the program solves a few k-points and interpolates to the rest, which isn't its default, and the search's trials take a coarser mesh. The other cells' meshes are about as dense. The other methods are such single points on r²SCAN's lowest structures, scaled to their own volume of CuAl2: PBEsol (360 eV, lengths × 1.0011) and RPBE (360 eV, lengths × 1.0199). Neighbours are an element's atoms up to 1.25 times as far as its nearest. A Bader charge is left out where the program warned that the basins are ill-defined. A segregation energy is a form's energy less that of the guest's lowest form in the perfect crystal, so a negative one means that the boundary binds it. Whether the guest would dissolve or precipitate isn't tested.", "known_errors": "In our tests on 6 cases in conducting compounds, twice the area moved the lowest segregation energy by 0.03 eV on average (3% of the mean size, and at most 0.05 eV), and the change in the work of separation by 0.02 eV on average (2% of the mean size, and at most 0.03 eV). Harder searches on other potentials found a form over 0.05 eV lower, in the bulk or at the boundary, in 1 of 20 random cases, and on the faces in 1 of 20. The wider cells were of NiAl, RuAl and TiN, the searches were in those, ZrN and TaN, and neither had a silicide or an antisite.", "lab_check": "Too few measurements could be compared to pass or fail our segregation energies in conducting compounds. Against the only one, a loosely measured free energy in NiAl, r²SCAN bound the guest too strongly, by 438% of the measured size.", "clean_boundary": {"method": "r²SCAN", "crystal": "θ phase", "disorientation_deg": 77.37, "energy_J_m2": 0.232, "excess_volume_A": 0.16, "work_of_separation_J_m2": 2.21, "roomiest_hole_radius_A": 1.97, "roomiest_hole_radius_in_the_bulk_A": 1.85, "repeat_in_coincidence_cells": 1, "found_by": "A search of 2,770 trials on interatomic potentials, ranked by the learned PET-MAD, varied the grains' slide, the boundary's number of atoms and its repeat, at the crystal's composition. r²SCAN relaxed the lowest candidates, and this is the lowest of those that ended soundly, or the simplest that ties with it. Another form lies within 3% of its energy."}, "in_the_perfect_crystal": [{"form": "in place of Al", "r²SCAN": {"site_without_the_guest": {"neighbours": "4 Cu at a mean 2.56 Å and 11 Al at a mean 3.04 Å", "Voronoi_volume_A3": 15.6}, "guest_to_neighbours_A": {"Cu": [2.51, 2.51, 2.51, 2.52], "Al": [2.57, 2.82, 2.82, 3.11, 3.11, 3.11, 3.11, 3.21]}, "guest_Voronoi_volume_A3": 15.1, "largest_move_of_the_host_A": 0.14, "guest_Bader_charge_e": -0.69}}], "at_the_boundary": [{"form": "in place of Al, 3.5 Å from the plane", "such_places_per_nm2": 8.67, "r²SCAN": {"site_without_the_guest": {"neighbours": "4 Cu at a mean 2.54 Å and 10 Al at a mean 3.04 Å", "Voronoi_volume_A3": 15.7}, "guest_to_neighbours_A": {"Cu": [2.48, 2.49, 2.5, 2.52], "Al": [2.53, 2.79, 2.81, 3.12, 3.14, 3.15]}, "guest_Voronoi_volume_A3": 15.3, "largest_move_of_the_host_A": 0.11, "guest_Bader_charge_e": -0.72, "segregation_energy_eV": -0.06}}, {"form": "in place of Al, on the plane (the tightest site)", "such_places_per_nm2": 4.34, "r²SCAN": {"site_without_the_guest": {"neighbours": "4 Cu at a mean 2.48 Å and 9 Al at a mean 2.94 Å", "Voronoi_volume_A3": 14.5}, "guest_off_that_site_A": 0.48, "guest_to_neighbours_A": {"Cu": [2.37, 2.37, 2.4], "Al": [2.65, 2.65, 2.67, 2.68, 2.69, 3.04]}, "guest_Voronoi_volume_A3": 14.2, "largest_move_of_the_host_A": 0.13, "segregation_energy_eV": -0.04}}, {"form": "in place of Al, 2.4 Å from the plane", "such_places_per_nm2": 8.67, "r²SCAN": {"site_without_the_guest": {"neighbours": "4 Cu at a mean 2.59 Å and 9 Al at a mean 2.98 Å", "Voronoi_volume_A3": 15.8}, "guest_to_neighbours_A": {"Cu": [2.43, 2.46, 2.67, 2.7], "Al": [2.53, 2.66, 2.76, 2.96, 2.98]}, "guest_Voronoi_volume_A3": 15.4, "largest_move_of_the_host_A": 0.15, "segregation_energy_eV": -0.02}}, {"form": "in place of Al, on the plane (the roomiest site)", "such_places_per_nm2": 4.34, "r²SCAN": {"site_without_the_guest": {"neighbours": "4 Cu at a mean 2.61 Å and 13 Al at a mean 3.23 Å", "Voronoi_volume_A3": 17.3}, "guest_to_neighbours_A": {"Cu": [2.41, 2.47, 2.61, 2.63], "Al": [2.87, 2.89, 2.98, 2.98, 3.03, 3.16, 3.37, 3.47, 3.49, 3.5, 3.52, 3.52, 3.56]}, "guest_Voronoi_volume_A3": 16.7, "largest_move_of_the_host_A": 0.22, "guest_Bader_charge_e": -0.44, "segregation_energy_eV": 0.22}}, {"form": "in place of Al, 1.6 Å from the plane", "such_places_per_nm2": 8.67, "r²SCAN": {"site_without_the_guest": {"neighbours": "4 Cu at a mean 2.58 Å and 11 Al at a mean 3.07 Å", "Voronoi_volume_A3": 16.3}, "guest_to_neighbours_A": {"Cu": [2.51, 2.54, 2.54, 2.54], "Al": [2.75, 2.88, 2.89, 2.99, 3.1, 3.12, 3.13, 3.19, 3.21, 3.26, 3.29]}, "guest_Voronoi_volume_A3": 15.8, "largest_move_of_the_host_A": 0.26, "segregation_energy_eV": 0.32}}], "lowest_form": {"segregation_energy_eV": {"r²SCAN": -0.06, "PBEsol": -0.03, "RPBE": -0.03}, "agreement": "In r²SCAN the boundary binds the guest. In PBEsol and RPBE the value is within 0.05 eV of zero. They span 0.03 eV, or 50% of the largest."}, "cohesion": {"method": "The cell is parted at the weakest cut that was found for the clean boundary (others may be as weak) by 13 Å of vacuum, with a dipole correction, and relaxed. The change in the work of separation is the guest's energy on the faces less that in its lowest form at the boundary (Rice and Wang's measure), so a positive one strengthens it and a negative one embrittles it. This is ideal brittle parting, with no plasticity, and it matters only as far as the guest gathers there. r²SCAN relaxed 5 of the potential's forms on the faces.", "lab_check": "Too few measurements could be compared to pass or fail our changes to cohesion in conducting compounds. r²SCAN had the right sign for 0 of 2 guests that mechanical tests find to strengthen NiAl's boundaries, or for 2 of 2 with the guest left where the cut finds it. No other compound was checked.", "with_the_guest_in_its_lowest_form_on_or_just_under_either_face": {"form": "in place of Al, in the outermost plane of a face that ends in Al and Cu", "r²SCAN": {"site_without_the_guest": {"neighbours": "3 Cu at a mean 2.50 Å and 6 Al at a mean 3.11 Å"}, "guest_to_neighbours_A": {"Cu": [2.39, 2.41, 2.53], "Al": [2.56, 2.56, 2.7]}, "largest_move_of_the_host_A": 0.14, "guest_Bader_charge_e": -1.05, "change_in_work_function_eV": 0.04, "segregation_energy_eV": -0.4}, "change_in_work_of_separation_eV_per_guest": {"r²SCAN": -0.34, "PBEsol": -0.18, "RPBE": -0.3}, "at_this_coverage": {"r²SCAN": {"J_m2": -0.06, "percent_of_the_clean_work": -2.7}}, "agreement": "The methods agree on the sign. In r²SCAN, PBEsol and RPBE it lowers the work of separation of the boundary. They span 0.16 eV, or 47% of the largest."}, "with_the_guest_left_where_that_cut_finds_it": "That cut misses the guest, which stays 1.8 Å under a face."}, "structure": {"about": "The lowest form at the boundary, relaxed in r²SCAN, in Å, from the guest outwards. The boundary is normal to z.", "cell": [[9.002, -3.842, 0.0], [6.001, 7.685, 0.0], [0.0, 0.0, 26.559]], "atoms": "Si 0.00 0.00 0.00; Cu -1.94 0.00 1.54; Cu 0.95 0.80 -2.16; Cu 0.96 2.29 -0.29; Cu -1.99 -1.51 -0.31; Al 1.78 -1.45 1.07; Al -1.12 2.30 1.12; Al -1.07 -0.67 -2.51; Al 1.93 -1.55 -1.89; Al 0.01 -3.06 -0.70; Al 1.95 1.51 1.96; Al -1.10 2.33 -1.88; Al -3.02 0.84 -0.67; Al 3.04 0.84 -0.69; Al -1.15 -2.44 1.96; Al -0.10 -0.02 3.60; Cu 1.00 -3.81 1.53; Cu 3.93 -1.52 -0.31; Cu 0.95 -0.68 -4.07; Cu -2.04 -3.02 -2.19; Cu 0.92 -2.28 3.48; Cu 3.99 0.02 1.54; Cu 1.00 3.86 1.54; Cu -2.07 1.55 3.49; Al 1.91 3.15 -2.53; Al -4.12 -1.51 1.12; Al -0.05 2.96 3.49; Al 2.94 -0.89 3.47; Al 0.00 1.66 -4.39; Al 0.02 4.65 -0.68; Al -3.04 -0.88 3.49; Al -4.07 -1.52 -1.86; Al -4.09 1.47 1.92; Al 0.00 -3.03 -3.73; Al -2.99 0.81 -3.73; Al -3.00 3.81 -0.01; Al 3.00 0.81 -3.73; Al 3.01 3.83 -0.01; Al 2.99 -3.84 -0.01; Cu 0.98 -5.38 -0.31; Cu 3.95 1.56 3.51; Al 4.88 2.32 1.13; Al 1.92 -4.53 -2.55; Cu -2.04 4.66 -2.21; Cu -2.05 3.16 -4.09; Cu -5.04 0.82 -2.21; Al 4.91 -0.68 -2.54; Al 1.91 1.47 5.07; Al -1.10 -2.39 5.07; Al -1.09 -0.68 -5.61; Al -1.09 5.31 1.93; Al -3.00 -2.18 -4.41; Al 4.93 2.32 -1.88; Al 3.00 -2.18 -4.42; Cu -2.01 0.02 5.46; Al -0.02 -4.74 3.50; Al 2.89 3.81 3.54; Al 2.89 -3.86 3.50; Al 0.01 4.65 -3.74; Al 1.87 -1.51 5.85; Al -1.13 2.33 5.86; Cu 0.95 -2.18 -5.96; Cu 3.95 3.16 -4.07; Cu -5.04 -0.69 -4.08; Cu -2.05 1.66 -5.97; Al 1.92 0.16 -6.27; Cu -5.07 -2.28 3.49; Al -4.10 1.46 5.06; Al 1.90 3.15 -5.60; Cu 1.00 -3.82 5.45; Cu 4.00 0.01 5.44; Cu 1.00 3.87 5.45; Al 5.90 -0.03 3.49; Al 0.00 -0.01 7.00; Al -4.13 -1.51 5.86; Cu 3.95 1.67 -5.97; Al -1.08 -3.69 -6.27; Al -1.09 5.31 5.06; Al 1.91 -4.52 -5.61; Al 4.91 -0.68 -5.61; Al -4.08 0.16 -6.28; Al -1.08 4.00 -6.28; Al 0.05 1.66 -7.41; Al 6.00 1.67 -4.41; Cu 0.97 2.33 7.31; Cu -2.03 -1.52 7.31; Al 4.87 2.33 5.86; Cu -2.08 0.13 -7.83; Cu -5.05 -2.18 -5.97; Al 0.01 -3.01 7.67; Al -2.95 -2.18 -7.41; Al -2.99 0.83 7.67; Al 3.01 0.83 7.67; Al 3.05 -2.18 -7.41; Al 0.02 -1.31 -8.21; Cu 3.97 -1.52 7.31; Al -3.00 3.83 7.00; Al 3.00 3.83 7.00; Cu 0.92 -3.71 -7.83; Cu 3.92 0.13 -7.83; Cu 0.92 3.98 -7.83; Al 0.01 4.67 7.67; Al -2.98 2.53 -8.21; Al 3.02 2.53 -8.21; Cu 0.97 -5.36 7.31; Al 1.92 -1.52 8.86; Al -6.00 -0.01 7.00; Al -1.08 2.32 8.87; Cu 0.96 0.83 9.20; Al -1.08 -0.67 9.54; Al 6.05 1.67 -7.41; Al -4.08 -1.52 8.87; Cu -2.04 -3.02 9.20; Al -1.04 1.05 -9.78; Al 2.03 0.18 -9.78; Cu -2.01 -1.41 -9.78; Cu 0.99 2.43 -9.78; Al 1.92 3.17 9.54; Al -5.98 -1.31 -8.21; Al 1.96 -2.79 -9.78; Al 4.92 2.32 8.86; Al -0.97 -3.66 -9.78; Cu -2.04 4.67 9.20; Cu -5.04 0.83 9.19; Al -3.97 0.18 -9.78; Al -0.97 4.02 -9.78; Cu 3.99 -1.41 -9.78; Al 1.92 -4.51 9.54; Al 4.92 -0.67 9.54; Al -4.04 -2.79 -9.78; Al 4.96 1.05 -9.78; Cu 0.96 -0.68 11.07; Cu 0.99 -5.25 -9.78; Al 0.00 -3.02 10.73; Al -3.00 0.82 10.73; Al 3.00 0.82 10.73; Al 0.02 -1.31 -11.35; Al 0.00 1.67 11.41; Cu -2.04 3.17 11.08; Al 0.00 4.67 10.73; Cu -2.08 0.13 -11.74; Al 3.00 -2.17 11.41; Al -3.00 -2.17 11.41; Al -2.98 2.53 -11.35; Al 3.02 2.53 -11.35; Cu 3.96 3.16 11.07; Cu -5.04 -0.68 11.07; Al 0.05 1.67 -12.15; Cu 0.92 -3.71 -11.74; Cu 3.92 0.13 -11.74; Cu 0.92 3.98 -11.74; Al -1.09 -0.68 12.60; Al -2.95 -2.18 -12.15; Al 3.05 -2.18 -12.15; Al -5.98 -1.31 -11.35; Al 6.00 1.67 11.41; Al 1.91 3.17 12.60; Cu 0.95 -2.17 12.96; Cu -2.05 1.67 12.96; Al 1.92 0.16 13.27; Al 1.91 -4.52 12.60; Al 4.91 -0.68 12.60; Cu 3.95 1.67 12.96; Al 6.05 1.67 -12.15; Al -1.08 -3.68 13.27; Al -4.08 0.16 13.27; Al -1.08 4.00 13.27; Cu -5.05 -2.17 12.96"}, "run_times": ["relaxations with the learned potential PET-MAD, which propose the guest's sites, 3 runs (96 to 168 atoms): 46 to 168 s each on 16 vCPUs (AMD EPYC, Intel Xeon).", "r²SCAN relaxation, 16 runs (96 to 168 atoms): 78 to 330 s each on 8 vCPUs (AMD EPYC).", "r²SCAN single point, with a search for lower electronic states, in the DFT code, 2 runs (96 atoms): 360 to 375 s each on 8 vCPUs (AMD EPYC).", "PBEsol stresses of the perfect crystal, for its lattice, in the DFT code (6 atoms): 51 s on 16 vCPUs (AMD EPYC).", "PBEsol single point, with a search for lower electronic states, in the DFT code, 2 runs (96 atoms): 138 to 158 s each on 8 vCPUs (AMD EPYC).", "RPBE stresses of the perfect crystal, for its lattice, in the DFT code (6 atoms): 49 s on 16 vCPUs (AMD EPYC).", "RPBE single point, with a search for lower electronic states, in the DFT code, 2 runs (96 atoms): 108 to 138 s each on 8 vCPUs (AMD EPYC).", "r²SCAN single point, with a search for lower electronic states, in the DFT code, 7 runs (168 atoms): 26 to 44 s each on one H200.", "r²SCAN single point, with a search for lower electronic states, in the DFT code, 2 runs (168 atoms): 34 to 35 s each on one H100.", "PBEsol single point, with a search for lower electronic states, in the DFT code, 5 runs (168 atoms): 16 to 22 s each on one H200.", "RPBE single point, with a search for lower electronic states, in the DFT code, 4 runs (168 atoms): 18 to 35 s each on one H200.", "RPBE single point, with a search for lower electronic states, in the DFT code (168 atoms): 32 s on one H100."]}